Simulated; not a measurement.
{"what": "The passage of one Sc atom through monolayer 1H-WS₂ with O in place of one S of the upper face.", "series": ["Metals through monolayer 1H-WS₂ with O in place of one S of the upper face (the metal changes)", "Sc through openings in monolayer 1H-WS₂ (the opening changes)", "Sc through sheets with O in place of one chalcogen of the upper face (the sheet changes)"], "method": "Plane-wave PAW DFT in our DFT code, with a smooth cutoff about 540 eV, Gaussian smearing of 0.01 eV, a dipole correction and a search for lower electronic states at each minimum and top. Structures, and every value that names no other method, are from r²SCAN+rVV10 on Γ alone, at its own lattice constant. The values of HSE06+rVV10, rev-vdW-DF2, RPBE are single points at those structures, and not their own minima or saddles. HSE06's rVV10 has our DFT code's own fitted damping. RPBE has no dispersion. Each value under energies includes the change that r²SCAN+rVV10 gave on a Γ-centred 3×3 k-mesh. The periodic cell is neutral, with one guest, and the sheet free-standing, with no substrate, metal film or field. Energies are static, with no zero-point or thermal terms, and with collinear spin and no spin–orbit coupling.", "search": "The learned potential PET-MAD-S 1.6 proposed the structures: it dropped the atom on up to ten spots of each face (or of one, where they're alike) and put it at 16 random places in the sheet, all within 2.4 Å of the defect's middle, and relaxed 13 ways through, of which 3 had their minima relaxed in DFT. The minima and tops given here were then relaxed in r²SCAN+rVV10, with every atom free and the cell fixed, the tops by a climbing elastic band. The atom was also dropped into the widest channel in r²SCAN+rVV10 itself. The path is the lowest over all those hops, which may be joined through copies by symmetry. Hops that looked far lower than the highest weren't climbed. No path was tried on which the atom stays behind in place of one of the sheet's, so a lower route may exist.", "lab_check": "The barriers are unchecked, as we found no measured one for a metal's passage through a known opening. Against related measurements, mostly on supported sheets or bulk crystals, r²SCAN+rVV10 missed two of our marks. Taking a top under the free atom's energy plus 0.3 eV as passable, it gave 4 of 5 reported outcomes (3 of them inferred with DFT's help), but not the only one that was blocked, Au at bilayer silica. For K on graphene it gave a binding 46% (0.46 eV) stronger, and a height just over 7% lower, than those on graphite, against marks of 25% and 7%. It met our marks on 6 bond lengths in graphene's holes (1.2% off on average; 4 are EXAFS fits of N-doped carbon powders) and on adatoms' sites and magnetism (5 of 6 right, but not Co's site).", "known_errors": "The search can miss a lower path or minimum. A second one, with other random starts and twice the effort, moved 5 of 58 random cases' barriers by over 0.1 eV: one down by 0.4 eV (53%), and four up by 8 to 14%. Another learned potential led DFT to a barrier over 0.1 eV lower in 2 of 27 (by 4 to 5%), and to such a deeper minimum in 1 of 28 (by 7% of its binding). Cells about twice as large moved 10 barriers by 0.05 eV on average (1.5% of their mean, but 45% of the smallest), and their binding energies by up to 7%, though the cases that depend most on the k-mesh weren't among them. In 4 cases VASP, on the same structures, differed by up to 0.02 eV in the barrier (at most 8%) and up to 0.13 eV in the binding energy (29% of that one).", "definitions": "A minimum counts if the guest has pulled none of the sheet's atoms from its place and lies within 3.2 Å of the defect's axis, or else only where no other was found. A landing is the lowest such one that an atom dropped from that side relaxed into, which can lie within the sheet, or at which the proposed paths stopped at over 2.1 Å from the middle on that side, if the way from there has the same top. A barrier is the path's top over that landing, so it leaves out the energy to get away again afterwards. The binding energy is the free atom's and the empty sheet's, less that of the deepest minimum that counts, which needn't lie on the path. A height is over the sheet's middle plane, as that lies about the atom. The solid metal is hcp Sc.", "empty_sheet": {"cell": "W27S53O1", "unstrained_lattice_constant_A": 3.17, "faces_are_alike": false, "widest_straight_channel_radius_to_the_nuclei_A": 1.78, "cell_moment_muB": {"r²SCAN+rVV10": 0.0, "HSE06+rVV10": 0.0, "rev-vdW-DF2": 0.0, "RPBE": 0.0}, "highest_filled_and_lowest_empty_level_from_the_upper_vacuum_eV": {"r²SCAN+rVV10": [-5.95, -4.04], "HSE06+rVV10": [-6.23, -3.89]}, "about": "This is the lowest form that was found from starts near the plain cut. One whose atoms have hopped to other sites could be lower.", "largest_move_as_the_opening_relaxed_A": 0.17}, "free_atom_moment_muB": {"r²SCAN+rVV10": 1.0, "HSE06+rVV10": 1.0, "rev-vdW-DF2": 1.0, "RPBE": 1.0}, "energies": {"barrier_from_above_eV": {"r²SCAN+rVV10": 4.32, "HSE06+rVV10": 4.14, "rev-vdW-DF2": 4.47, "RPBE": 4.65}, "barrier_from_below_eV": {"r²SCAN+rVV10": 3.07, "HSE06+rVV10": 2.62, "rev-vdW-DF2": 3.22, "RPBE": 3.56}, "binding_energy_eV": {"r²SCAN+rVV10": 3.09, "HSE06+rVV10": 2.92, "rev-vdW-DF2": 3.04, "RPBE": 2.24}, "top_over_the_free_atom_eV": {"r²SCAN+rVV10": 1.23, "HSE06+rVV10": 1.21, "rev-vdW-DF2": 1.44, "RPBE": 2.41}, "deepest_minimum_over_the_solid_metal_eV": {"r²SCAN+rVV10": 1.1}, "top_over_the_solid_metal_eV": {"r²SCAN+rVV10": 5.43}, "deepest_minimum_over_an_adatom_on_the_perfect_sheet_eV": {"r²SCAN+rVV10": -1.22, "HSE06+rVV10": -1.49, "rev-vdW-DF2": -1.22, "RPBE": -1.06}, "top_over_an_adatom_on_the_perfect_sheet_eV": {"r²SCAN+rVV10": 3.1, "HSE06+rVV10": 2.65, "rev-vdW-DF2": 3.25, "RPBE": 3.59}}, "agreement": {"barrier_from_above": "The 4 functionals span 0.51 eV (12% of r²SCAN+rVV10's value), and agree on the sign.", "binding_energy": "The 4 functionals span 0.85 eV (28% of r²SCAN+rVV10's value), and agree on the sign.", "top_over_the_free_atom": "The 4 functionals span 1.20 eV (98% of r²SCAN+rVV10's value), and agree on the sign."}, "rates": {"about": "log₁₀ of the passages a second of an atom at the upper landing, by Arrhenius's law with an assumed, and not calculated, attempt frequency of 10¹³ per second. It leaves out getting away on the far side, and the atom's leaving by easier ways.", "at_100_C": {"r²SCAN+rVV10": -45.3, "HSE06+rVV10": -42.9, "rev-vdW-DF2": -47.4, "RPBE": -49.8, "spread_in_decades": 6.9}, "at_400_C": {"r²SCAN+rVV10": -19.3, "HSE06+rVV10": -18.0, "rev-vdW-DF2": -20.5, "RPBE": -21.8, "spread_in_decades": 3.8}}, "landing_from_above": {"height_A": 2.38, "nearest_neighbours_A": {"O": [1.88], "S": [2.55, 2.55], "W": [2.76, 3.41, 3.41]}, "guest_hirshfeld_moment_muB": 0.44, "guest_bader_charge_e": 1.55, "sheet_bonds_opened": ["O–W from 2.06 to 3.08 Å"], "largest_move_of_a_sheet_atom_A": 0.79, "cell_moment_muB": {"r²SCAN+rVV10": 1.0, "HSE06+rVV10": 1.0, "rev-vdW-DF2": 1.0, "RPBE": 1.0}, "highest_filled_and_lowest_empty_level_from_the_upper_vacuum_eV": {"r²SCAN+rVV10": [-3.91, -3.54], "HSE06+rVV10": [-4.08, -3.4]}}, "landing_from_below": {"height_A": -3.33, "nearest_neighbours_A": {"S": [2.53, 2.53, 2.53], "W": [3.32]}, "guest_hirshfeld_moment_muB": 1.52, "guest_bader_charge_e": 1.06, "largest_move_of_a_sheet_atom_A": 0.06, "cell_moment_muB": {"r²SCAN+rVV10": 3.0, "HSE06+rVV10": 3.0, "rev-vdW-DF2": 3.0, "RPBE": 3.0}, "highest_filled_and_lowest_empty_level_from_the_upper_vacuum_eV": {"r²SCAN+rVV10": [-4.27, -4.07], "HSE06+rVV10": [-4.33, -3.93]}}, "top_of_the_path": {"height_A": -0.51, "nearest_neighbours_A": {"O": [1.97], "S": [2.3, 2.64, 2.64], "W": [2.46, 2.76, 2.76, 3.35, 3.35]}, "guest_hirshfeld_moment_muB": 0.23, "guest_bader_charge_e": 1.55, "sheet_bonds_opened": ["O–W from 2.06 to 3.80 Å", "S–W from 2.41 to 4.66 Å"], "sheet_bonds_made": ["S–W from 4.07 to 2.51 Å", "S–W from 4.02 to 2.49 Å"], "largest_move_of_a_sheet_atom_A": 1.7, "cell_moment_muB": {"r²SCAN+rVV10": 1.0, "HSE06+rVV10": 1.0, "rev-vdW-DF2": 1.0, "RPBE": 1.0}, "highest_filled_and_lowest_empty_level_from_the_upper_vacuum_eV": {"r²SCAN+rVV10": [-5.56, -4.53], "HSE06+rVV10": [-5.9, -4.32]}, "energy_of_bending_the_sheet_alone_eV": 8.25}, "path": {"about": "From above to below, in r²SCAN+rVV10, without the finer mesh. Energies count from the landing from above, and the images' include the smearing's entropy.", "steps": [{"minimum_eV": 0.0, "height_A": 2.38, "nearest_neighbours_A": {"O": [1.88], "S": [2.55, 2.55], "W": [2.76, 3.41, 3.41]}}, {"hop": "climbed", "top_eV": 4.26, "images_height_A": [2.38, 2.28, 2.32, 2.16, 0.83, -0.51, -1.48, -2.51, -3.33], "images_eV": [0.0, 0.04, 0.13, 0.18, 3.83, 4.26, 3.93, 1.75, 1.27], "images_cell_moment_muB": [1.0, 1.0, 1.0, 1.0, 1.0, 1.0, 1.0, 1.0, 3.0]}, {"minimum_eV": 1.27, "height_A": -3.33, "nearest_neighbours_A": {"S": [2.53, 2.53, 2.53], "W": [3.32]}}], "crosses_this_far_from_the_axis_A": 1.1, "higher_paths_tops_eV": [5.19]}, "structures": {"about": "Cartesian positions in Å, from r²SCAN+rVV10, of the guest and of 24 of the sheet's atoms about its way.", "cell": [[14.265, 8.236, 0.0], [-14.265, 8.236, 0.0], [0.0, 0.0, 17.0]], "empty": ["W 3.15 -1.82 -0.02", "W 1.52 0.88 -0.08", "S 3.10 0.01 1.53", "S 3.17 0.01 -1.59", "S -4.74 2.74 1.57", "S -4.76 2.75 -1.55", "W -1.52 0.88 -0.08", "O 0.00 0.00 1.01", "S 0.00 0.00 -1.73", "W -3.16 3.64 0.00", "S -1.55 2.68 1.53", "S -1.60 2.74 -1.59", "W 0.00 3.64 -0.02", "S 1.55 2.68 1.53", "S 1.60 2.74 -1.59", "W -3.15 -1.82 -0.02", "S -1.54 -2.68 1.53", "S -1.57 -2.75 -1.59", "W 0.00 -1.76 -0.08", "S 1.54 -2.68 1.53", "S 1.57 -2.75 -1.59", "W -4.74 0.92 0.00", "S -3.10 0.01 1.53", "S -3.17 0.01 -1.59"], "landing_from_above": ["Sc -0.85 0.49 2.42", "W 3.19 -1.84 0.00", "W 1.59 0.84 0.07", "S 3.24 -0.03 1.58", "S 3.16 0.01 -1.55", "S -4.78 2.76 1.51", "S -4.79 2.77 -1.64", "W -1.72 0.99 -0.15", "O 0.55 -0.32 1.47", "S -0.03 0.02 -1.50", "W -3.22 3.67 -0.07", "S -1.62 2.75 1.53", "S -1.59 2.84 -1.64", "W -0.01 3.65 0.00", "S 1.52 2.68 1.61", "S 1.58 2.69 -1.51", "W -3.17 -1.82 0.00", "S -1.56 -2.66 1.62", "S -1.54 -2.72 -1.51", "W 0.07 -1.80 0.07", "S 1.64 -2.79 1.58", "S 1.57 -2.74 -1.55", "W -4.79 0.95 -0.07", "S -3.19 0.02 1.53", "S -3.25 -0.04 -1.65"], "landing_from_below": ["Sc -1.68 0.97 -3.40", "W 3.15 -1.82 -0.03", "W 1.53 0.89 -0.07", "S 3.10 0.01 1.54", "S 3.17 0.02 -1.59", "S -4.74 2.74 1.58", "S -4.76 2.75 -1.57", "W -1.53 0.88 -0.09", "O -0.01 0.00 0.98", "S 0.01 -0.01 -1.79", "W -3.18 3.65 0.00", "S -1.56 2.68 1.52", "S -1.60 2.76 -1.61", "W 0.02 3.64 -0.02", "S 1.56 2.68 1.55", "S 1.60 2.74 -1.60", "W -3.14 -1.83 -0.02", "S -1.54 -2.69 1.55", "S -1.57 -2.76 -1.60", "W -0.01 -1.77 -0.07", "S 1.54 -2.68 1.54", "S 1.57 -2.76 -1.59", "W -4.75 0.93 0.00", "S -3.10 0.01 1.52", "S -3.19 0.00 -1.61"], "top_of_the_path": ["Sc -0.96 0.55 -0.65", "W 3.26 -1.88 -0.09", "W 1.76 0.81 -0.24", "S 3.19 -0.06 1.47", "S 3.41 -0.07 -1.69", "S -4.71 2.72 1.63", "S -4.69 2.71 -1.40", "W -2.98 1.72 0.12", "O 0.26 -0.15 0.73", "S 0.54 -0.31 -2.17", "W -3.14 4.15 0.09", "S -1.57 2.91 1.60", "S -1.66 2.94 -1.55", "W 0.06 3.69 -0.04", "S 1.57 2.58 1.44", "S 1.63 2.75 -1.65", "W -3.17 -1.89 -0.04", "S -1.44 -2.65 1.44", "S -1.57 -2.78 -1.66", "W 0.18 -1.93 -0.24", "S 1.64 -2.73 1.47", "S 1.76 -2.92 -1.69", "W -5.16 0.65 0.09", "S -3.30 -0.10 1.60", "S -3.37 -0.03 -1.55"]}, "run_times": ["relaxation with r²SCAN+rVV10 in our DFT code (3 atoms): 5 s on 8 vCPUs (AMD EPYC).", "starting structures, relaxed by the learned potential PET-MAD-S 1.6 (81 atoms): 51 s on 4 vCPUs (AMD EPYC).", "r²SCAN+rVV10 relaxations in our DFT code, with searches for lower electronic states, 12 runs (81 to 82 atoms): 87 to 961 s each on 16 vCPUs (AMD EPYC, AMD EPYC 9755, Intel Xeon).", "a search for resting places and paths, by the learned potential PET-MAD-S 1.6 (82 atoms): 1,622 s on 8 vCPUs (AMD EPYC).", "r²SCAN+rVV10 climbing elastic band in our DFT code, with a search for lower electronic states at its top, 3 runs (82 atoms): 1,647 to 2,476 s each on 16 vCPUs (AMD EPYC).", "single points in our DFT code, with searches for lower electronic states, by r²SCAN+rVV10, rev-vdW-DF2, RPBE, 5 runs (1 to 82 atoms): 47 to 1,191 s each on 16 vCPUs (AMD EPYC, AMD EPYC 9755, Intel Xeon).", "HSE06+rVV10 single point in our DFT code, started from r²SCAN+rVV10's, with searches for lower electronic states, 3 runs (82 atoms): 33 to 48 s each on one H100.", "single points in our DFT code, with searches for lower electronic states, by r²SCAN+rVV10 (81 atoms): 237 s on 16 vCPUs (AMD EPYC).", "HSE06+rVV10 single point in our DFT code, started from r²SCAN+rVV10's, with searches for lower electronic states, 2 runs (1 to 81 atoms): 16 to 33 s each on one H200.", "r²SCAN+rVV10 relaxation of the solid metal in our DFT code (2 atoms): 23 s on 8 vCPUs (AMD EPYC)."]}